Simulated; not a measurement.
{"formula": "Ba4Ta2O9", "space_group": "P6_3/m", "property": "spin–orbit splittings at the band edges", "method": {"name": "r²SCAN with spin–orbit coupling", "program": "dft", "known_error": "In our tests on 11 semiconductors with no atom heavier than tellurium, r²SCAN's split-off energies were typically 5% under the measured ones (in Carrier and Wei, arXiv:cond-mat/0403409), while its gaps are usually too narrow, and its spin splittings have had only one test against measurement (Sakano et al., arXiv:1205.3005)."}, "notes": ["The bands, and so the gap, were made self-consistent with spin–orbit coupling, with no atom moved.", "The crystal has an inversion, which with time reversal keeps every level twofold, so no band's spins are split.", "The remaining notes are on the crystal's structure and ground state.", "In a wide-gap oxide of Ti, V, Nb, Ta, Mo or W, the gap in r²SCAN is typically 0 to 15% below the measured edge of absorption, by our tests."], "values": {"r²SCAN_gap_without_the_coupling_eV": 4.59, "r²SCAN_gap_with_the_coupling_eV": 4.58, "valence_top_at": "M", "conduction_bottom_at": "M", "valence_spin_splitting_meV": 0, "valence_spin_splitting_coefficient_α_eV_Å": 0, "conduction_spin_splitting_meV": 0, "conduction_spin_splitting_coefficient_α_eV_Å": 0}, "structure": {"cell": {"a": 6.095, "c": 16.527}, "sites": [["Ba", "2a", 0, 0, 0.25], ["Ba", "2b", 0, 0, 0], ["Ba", "4f", "1/3", "2/3", 0.1336], ["Ta", "4f", "1/3", "2/3", 0.6596], ["O", "6h", 0.4738, 0.046, 0.25], ["O", "12i", 0.109, 0.3562, 0.6084]], "relaxed_in": "r²SCAN", "starting_structure": "a calculated one from the Materials Project"}, "ground_state": {"method": "r²SCAN", "program": "dft", "energy_above_hull_meV_per_atom": 0, "magnetic_order": "none"}, "notes_on_the_results": {"notes": ["Without the coupling, neither edge is a threefold level that lies clear of the other bands, so no split-off energy is given."]}, "run_times": {"this_property": ["r²SCAN+SOC single point with band energies (30 atoms, 32 k-points, with a search for the band edges): 10 min on 16 vCPUs (AMD EPYC)."]}}